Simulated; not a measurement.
{"material": "amorphous Ta₈₄W₁₆ oxide", "nominal_atomic_percent": {"O": 72.07, "Ta": 23.46, "W": 4.47}, "how_its_cells_were_made": "The learned potential PET-MAD-S 1.6 cooled 6 melts of about 102 atoms (starting temperature 4000 to 4400 K) at 88 to 98 K/ps, with its pressure corrected to DFT's, to 45% of their starting temperature, and then to 300 K in a few ps. VASP, in r²SCAN+rVV10 without spin, then relaxed each glass's atoms and volume at 0 K. Springs kept the hot anions from pairing. So fast a quench leaves more disorder than a real glass has, and the composition may really crystallise or unmix.", "cells": 6, "density": {"method": "The volume that VASP's r²SCAN+rVV10 gave after the learned potential's quench.", "known_error": "It was 4% from the measured density (root mean square) in 45 oxide glasses and dense films.", "g_per_cm3": 6.88}, "thermal_conductivity": {"method": "Calculated by the harmonic theory of Allen and Feldman, in r²SCAN+rVV10 without spin, by our plane-wave PAW DFT code. That relaxed each cell's atoms again at its volume, to 0.003 eV/Å, and found its force constants by perturbation theory, at 500 eV and Γ. They were interpolated to 4×4×4 wavevectors, with the long-ranged forces of the Born charges. A mode's diffusivity sums its couplings to the others by the heat flux, and we gave that sum's delta function a Gaussian's standard deviation of 1 to 1.1 meV, which is four spacings of the lower half of the modes. The modes have Bose–Einstein statistics, and the structure is frozen at every temperature. Anharmonicity, the long free paths of sound waves, any electrons' heat and a film's interfaces are left out.", "known_error": "It usually reads low, and it failed its check on films. For about 55 bulk oxide glasses at room temperature, it gave a median 0.8 of the measured value, and 0.65 to 1.1 for eight in ten. About a quarter of those were measured as diffusivities, which we multiplied by our own heat capacities. For 19 oxide and nitride films the median was 0.8 too, but that range was 0.5 to 1.6, and it predicted the changes between one laboratory's films no better than assuming none. In–Zn and In–Ga–Zn oxides read 0.45 to 0.75, and no oxide of Hf or Zr could be checked. Other temperatures are nearly unchecked, and the cold values can be much lower still, as Si₃N₄'s was at 100 K.", "numerical_tests": "In tests on three to fourteen oxide cells each, other k-points, a higher cutoff or HSE06 moved the value at 300 K by under 2%. Twice the atoms moved Al₂O₃'s by 2%, and SiO₂'s by −1 ± 8%. VASP's force constants, with our own sum, agreed within 3% in two cells.", "cautions": ["Some of these results are doubtful; see the notes after them."], "at_300_k_w_per_m_k": 0.602, "its_standard_error_over_the_cells": 0.002, "by_cell_at_300_k_w_per_m_k": {"1": 0.597, "2": 0.609, "3": 0.605, "4": 0.601, "5": 0.605, "6": 0.595}, "thermal_diffusivity_at_300_k_mm2_per_s": 0.296, "by_temperature_w_per_m_k": {"100 K": 0.332, "150 K": 0.437, "200 K": 0.51, "250 K": 0.563, "300 K": 0.602, "400 K": 0.654, "500 K": 0.685, "600 K": 0.705}, "notes_on_the_results": {"cautions": ["In cells 1 and 3, some interpolated modes away from Γ are imaginary, and are left out."]}}, "minimum_thermal_conductivity": {"method": "Cahill and Pohl's formula, for comparison, with the speeds of sound from Voigt's averages of VASP's r²SCAN+rVV10 elastic constants. For those a learned potential proposed how the ions follow a strain.", "known_error": "For about 75 oxides and nitrides, the value at 300 K was a median 1.0 times the measured one, and 0.7 to 1.6 for eight in ten. Such cells' Young's moduli average about a fifth under the measured ones, so the speeds are probably a tenth low.", "longitudinal_and_transverse_speeds_km_per_s": [3.71, 2.05], "at_300_k_w_per_m_k": 0.68, "at_high_temperature_w_per_m_k": 0.71}, "thermodynamics": {"method": "Our harmonic sums over the same r²SCAN+rVV10 modes of our DFT code, at constant volume.", "known_error": "They weren't checked against measurements. They leave out anharmonicity, expansion, the glass transition and the configurational entropy.", "heat_capacity_j_per_g_k": {"100 K": 0.131, "150 K": 0.19, "200 K": 0.235, "250 K": 0.269, "300 K": 0.295, "400 K": 0.33, "500 K": 0.351, "600 K": 0.364}, "vibrational_entropy_at_300_k_j_per_k_and_mole_of_atoms": 20.8, "zero_point_energy_mev_per_atom": 72.0}, "vibrations": {"method": "Our sums over the same harmonic r²SCAN+rVV10 modes and Allen–Feldman diffusivities of our DFT code, with the cells pooled. A participation ratio is 1 where all atoms share a mode's energy equally.", "known_error": "They weren't checked against measurements. In four cells of various glasses, VASP's wavenumbers agreed within about 5 cm⁻¹ (root mean square). So small a cell describes the lowest band poorly, and overstates a localised mode's participation ratio.", "columns": ["per cent of the modes", "their mean diffusivity in mm²/s", "per cent of the conductivity at 300 K", "their mean participation ratio at Γ", "per cent of the infrared intensity at Γ, by the Born charges of every cell"], "by_wavenumber_per_cm": {"0 to 100": [12.0, 0.487, 26.6, 0.26, 0.9], "100 to 200": [17.5, 0.322, 24.8, 0.36, 4.7], "200 to 300": [16.0, 0.299, 19.4, 0.4, 11.9], "300 to 400": [14.2, 0.262, 13.6, 0.35, 11.0], "400 to 500": [11.6, 0.148, 5.5, 0.21, 8.4], "500 to 600": [5.6, 0.108, 1.6, 0.12, 13.5], "600 to 700": [8.7, 0.221, 4.1, 0.2, 33.1], "700 to 800": [4.2, 0.2, 1.5, 0.17, 10.5], "800 to 900": [3.5, 0.36, 1.7, 0.2, 3.6], "900 to 1000": [5.2, 0.216, 1.2, 0.18, 2.0], "1000 to 1100": [1.5, 0.055, 0.1, 0.08, 0.3]}}, "dielectric_response": {"method": "Perturbation theory in r²SCAN+rVV10 by our DFT code, on a shifted 2×2×2 mesh, with the ions' part from the harmonic modes at Γ. One soft mode can dominate that part in a cell, so these are medians over every cell.", "known_error": "These weren't themselves checked against measurements. In 356 oxide cells both constants were a median 2% above those of a method in VASP, whose static constant erred by about 25% against measured oxides. That one was 1.6 to 1.8 times too high for five of nine films with much La or Zr, and only 0.4 to 0.6 of the four highest measured constants, those of Nb₂O₅, SrTa₂O₆, LaLuO₃ and a bismuth borate.", "electronic_dielectric_constant": 4.09, "static_dielectric_constant": 20.3, "mean_born_charges_e": {"O": -2.45, "Ta": 6.32, "W": 6.03}}, "run_times": ["r²SCAN+rVV10 relaxation, perturbation theory with a field and Allen–Feldman sums in our DFT code, 6 runs (100 to 104 atoms): 450 to 746 s each on 16 vCPUs (AMD EPYC)."]}